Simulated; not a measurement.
{"formula": "YPtAl3", "space_group": "P2_1/m", "property": "relaxed structure and formation energy", "method": {"name": "r²SCAN", "program": "dft", "known_error": "On alloys and other crystals with few anions or none in our tests, it missed measured formation enthalpies by 0.05 eV per atom and volumes by 1.5% on average. Its competing phases and elements may have used any of our builds. Put on one zero, their energies agreed within 0.13 meV per atom in nine of ten, but about one magnetic run in fifty ended in another state."}, "notes": ["A learned potential took the relaxation's first steps, and DFT finished it. No distortion of lower symmetry was looked for, except any that an order of spins or orbitals brings, so the crystal may be unstable against one.", "The values with spin–orbit coupling rest on a further run, with no atom moved. All the others leave it out.", "The hull is built from a list of measured and predicted phases of these elements, in the same method. Most of those were relaxed by a learned potential and then loosely by DFT, which in a few left the potential's cell as it was.", "In our tests the cohesive energies of 22 transition metals missed by 0.4 eV per atom on average, and a compound carries its elements' errors in proportion.", "The states at the Fermi level are averaged over about 0.1 eV.", "A label such as Al1 counts that element's sites, in the structure's order.", "The formation energy is relative to hcp Y (ferromagnetic in r²SCAN, unlike the real metal; the moments lower that metal by about 40 meV per Y atom), fcc Pt and fcc Al."], "structure": {"cell": {"a": 6.788, "b": 4.168, "c": 6.865, "beta": 105.13}, "sites": [["Y", "2e", 0.1944, 0.25, 0.1729], ["Pt", "2e", 0.4515, 0.25, 0.7372], ["Al", "2e", 0.0744, 0.25, 0.646], ["Al", "2e", 0.6569, 0.25, 0.483], ["Al", "2e", 0.6698, 0.25, 0.0973]], "relaxed_in": "r²SCAN", "before_relaxation": {"source": "a calculated one from the Alexandria database", "space_group": "P2_1/m", "cell": {"a": 6.824, "b": 4.191, "c": 6.872, "beta": 105.11}, "sites": [["Y", "2e", 0.1941, 0.25, 0.1717], ["Pt", "2e", 0.4489, 0.25, 0.7377], ["Al", "2e", 0.071, 0.25, 0.6476], ["Al", "2e", 0.6572, 0.25, 0.485], ["Al", "2e", 0.6747, 0.25, 0.0971]]}}, "values": {"formation_energy_eV_per_atom": -0.869, "energy_above_hull_meV_per_atom": 77, "cohesive_energy_eV_per_atom": 4.98, "band_gap_eV": 0.0, "states_at_fermi_level_per_eV_per_atom": 0.36, "unenhanced_sommerfeld_coefficient_mJ_per_K2_per_mol_of_atoms": 0.84, "density_g_per_cm3": 6.46, "volume_Å3_per_atom": 18.75, "magnetic_order": "none", "formation_energy_with_spin_orbit_eV_per_atom": -0.864, "band_gap_with_spin_orbit_eV": 0.0, "states_at_fermi_level_with_spin_orbit_per_eV_per_atom": 0.36, "dimensions_of_bonding": 3, "is_polar": false, "nearest_neighbours_Å": {"Pt–Al": 2.47, "Y–Al": 3.09}, "neighbours": {"Y": "11 Al at 3.09 to 3.55 Å, 2 Pt at 3.12 Å and 2 Y at 3.70 Å", "Pt": "7 Al at 2.47 to 2.61 Å and 2 Y at 3.12 Å", "Al1": "1 Pt at 2.47 Å, 7 Al at 2.76 to 3.05 Å and 4 Y (2 at 3.23, 1 at 3.49 and 1 at 3.55 Å)", "Al2": "3 Pt (1 at 2.50 and 2 at 2.57 Å), 6 Al at 2.67 to 3.05 Å and 3 Y (2 at 3.11 and 1 at 3.30 Å)", "Al3": "3 Pt (1 at 2.53 and 2 at 2.61 Å), 5 Al (1 at 2.67, 2 at 2.98 and 2 at 3.14 Å) and 4 Y (2 at 3.09, 1 at 3.40 and 1 at 3.46 Å)"}, "lowest_mixture_of_other_formulas": [{"formula": "Y4Pt9Al24", "space_group": "P-1", "share_of_atoms": 0.463, "formation_energy_eV_per_atom": -0.993, "structure_is_by_analogy": true}, {"formula": "YPtAl2", "space_group": "Cmcm", "share_of_atoms": 0.35, "formation_energy_eV_per_atom": -1.08, "structure_is_by_analogy": true}, {"formula": "YAl2", "space_group": "Fd-3m", "share_of_atoms": 0.188, "formation_energy_eV_per_atom": -0.581, "structure_is_from": "the Materials Project"}], "energy_above_that_mixture_meV_per_atom": 77}, "notes_on_the_results": {"notes": ["Another structure of this formula, one built by analogy with a form of YNiAl₃, in space group Pnma, lies 15 meV per atom below the crystal. That structure has a formation energy of −0.884 eV per atom and 18.8 Å³ per atom, and is listed with 20 atoms in its primitive cell. On its own mesh of k-points, that structure's gap is zero in r²SCAN.", "No lower state came from starting with parallel or opposed spins."]}, "run_times": {"relaxation_and_ground_state": ["The learned potential PET-MAD, first guess at the structure, which DFT may not use (10 atoms): 11 s on 4 vCPUs (AMD EPYC).", "r²SCAN single point, 5 runs (10 atoms): from 9 s (200 k-points, light settings) to 23 s (54 k-points, spin-polarised) on 4 vCPUs (Intel Xeon), summing to 84 s.", "r²SCAN single point, 9 runs: from 8 s (10 atoms, 180 k-points, spin-polarised, light settings) to 35 s (20 atoms, 100 k-points, spin-polarised, light settings) on 16 vCPUs, summing to 2.5 min.", "r²SCAN relaxation, 2 runs (10 atoms): 18 s (480 k-points, 4 steps) and 19 s (210 k-points, 6 steps) on 16 vCPUs.", "r²SCAN single point with band energies (10 atoms, 240 k-points, bands at 324 k-points): 9 s on 16 vCPUs (Intel Xeon).", "r²SCAN single point with density of states (10 atoms, 120 k-points, 960-point k-mesh for the density of states): 11 s on 16 vCPUs (Intel Xeon).", "r²SCAN+SOC single point with density of states (10 atoms, 120 k-points, 960-point k-mesh for the density of states): 35 s on 16 vCPUs (Intel Xeon).", "Together these used 71 vCPU-minutes."]}}